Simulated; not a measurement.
{"material": "amorphous SiO₂", "defect": "Cd in place of Si", "method": "These results are calculated by density functional theory, in the hybrid HSE06 unless a key names another functional. The film is modelled by 6 periodic cells, with no surface, which were chosen from 12 for a low energy, a wide gap and few dangling bonds. First the learned potential PET-MAD-S 1.6 quenched them from the melt at about 80 K/ps, with springs to keep hot anions from pairing. r²SCAN then aged each by keeping whichever of over 100 local disturbances lowered it, and r²SCAN+rVV10 relaxed it to zero stress. Plain r²SCAN then relaxed its atoms once more. Each site is a random Si atom of a cell. The film only relaxes about the defect, and isn't melted or annealed with it, so an impurity that was there during growth may be bonded otherwise. Our plane-wave PAW DFT code relaxed each charge at fixed volume and spin, first in r²SCAN (500 eV) from distorted starts and from the neighbouring charges' structures, and then in HSE06 (450 eV) from the best of those, at the k-point (¼, ¼, ¼), with Γ too for the band edges. Spin–orbit coupling and zero-point motion are left out. Charged cells have Kumagai and Oba's correction, and vertical levels that of Gake et al., both in our own code, with the film's dielectric constants from perturbation theory in r²SCAN, at Γ in one to three of its cells.", "known_error": "In our tests, mostly on vacancies, H and main-group guests in oxides and nitrides, a site's thermodynamic level in HSE06 moved by 0.05 eV in VASP at the same structures (root mean square), by 0.2 in a cell four times as large, and by 0.2 with 60% more starts, which moved a mean of six sites by 0.1. Most hardly moved, and a few by 1 eV or more. Those starts moved HSE06's vertical levels by 0.4 eV, and formation energies in both HSE06 and r²SCAN by 0.2, apart from two sites in Si₃N₄. Where we compared them, HSE06's gaps of such cells lay from about 1.5 eV under measured ones (SiO₂ and AlN) to about 1 over (Nb₂O₅), so whether a level near an edge is in a real film's gap isn't settled.", "check_against_measurements": "In HSE06, eleven vertical levels in amorphous oxides were 0.9 eV from measured absorption, photoemission and detrapping energies (root mean square), which misses our bar of 0.6, though an absorption also has the attraction that these leave out. The error in a change was 1.2 eV, against 2.1 for predicting none. HSE06's thermodynamic levels in two silicate glasses failed against redox potentials in melts: under 80% of pairs were in order, and changes were worse than predicting none. A melt compensates each charge and these cells don't, and the errors follow the defect's charge, by about 1 eV for each unit.", "warnings": ["Some of these results are doubtful; see the notes after them."], "definitions": "A level is the Fermi level at which two relaxed charges are equal in energy, whatever barrier lies between them. A vertical level keeps the atoms of its first charge, and has no attraction between electron and hole. Each method's edges are its own highest filled and lowest empty levels of the same cell with nothing added. They can be tail states, and they and the film's own traps can lie on the miscoordinated atoms that a fast quench leaves. U is the level at which a charge gains an electron less that at which it loses one. It is given only at sites where every carrier is on or beside the defect, and the spin on the Cd changes in both steps with no bond between anions made or broken, so its mean needn't be the difference of the mean levels. A carrier counts as spread if under about half of it lies in a sphere of 15 atoms' volume. So small a cell can't hold a shallow, hydrogen-like state. A state with no unpaired electron is spin-restricted. Each method has its own state of each charge, which is the lowest that it found, except that one with a spread carrier has to be 0.7 eV lower to count, and one with a carrier trapped elsewhere 0.5 eV. Charges that weren't tried can be lower, as the film itself can trap further carriers. A bond is any contact within 0.45 Å of the covalent radii's sum that no third atom bridges at over 80°. Formation energies have the Fermi level at the method's own valence edge, and exchange atoms with hcp Cd and Si. They leave out what the glass itself gained, where undoing the defect shows a gain. If the Cd held all the change, its formal valence would be the charge plus 4.", "charges_tried": ["0", "−1", "−2"], "sites": 6, "levels": [{"charges": "0/−1", "above_valence_edge_in_hse06_ev": {"mean": 3.49, "standard_deviation": 0.31, "sites": 6}, "below_conduction_edge_in_hse06_ev": {"mean": 4.01, "standard_deviation": 0.32, "sites": 6}, "above_valence_edge_by_site_in_hse06_ev": [3.61, 2.9, 3.67, 3.63, 3.39, 3.73], "above_valence_edge_in_r2scan_ev": {"mean": 2.32, "standard_deviation": 0.36, "sites": 6}, "notes_on_hse06": ["At all 6 sites the spin changes on the atoms beside the Cd, and hardly on the Cd itself."]}, {"charges": "−1/−2", "above_valence_edge_in_hse06_ev": {"mean": 3.94, "standard_deviation": 0.33, "sites": 6}, "below_conduction_edge_in_hse06_ev": {"mean": 3.55, "standard_deviation": 0.3, "sites": 6}, "above_valence_edge_by_site_in_hse06_ev": [4.37, 3.83, 4.13, 3.74, 3.47, 4.11], "above_valence_edge_in_r2scan_ev": {"mean": 3.19, "standard_deviation": 0.22, "sites": 6}, "notes_on_hse06": ["At all 6 sites the spin changes on the atoms beside the Cd, and hardly on the Cd itself."]}], "vertical_levels": [{"from_charge": "0", "to_charge": "−1", "above_valence_edge_in_hse06_ev": {"mean": 7.77, "standard_deviation": 0.3, "sites": 5}, "below_conduction_edge_in_hse06_ev": {"mean": -0.28, "standard_deviation": 0.29, "sites": 5}, "above_valence_edge_by_site_in_hse06_ev": [7.87, null, 7.6, 7.85, 7.35, 8.16], "notes_on_hse06": ["At 4 of the 6 sites it lies within the conduction band.", "At 1 of the 6 sites there is no value, as a carrier lay away from the defect, the orbital nearest the gap wasn't the defect's, the changed state wasn't found on it, or a calculation failed. The mean leaves such sites out."]}, {"from_charge": "−1", "to_charge": "0", "above_valence_edge_in_hse06_ev": {"mean": 1.16, "standard_deviation": 0.17, "sites": 6}, "below_conduction_edge_in_hse06_ev": {"mean": 6.33, "standard_deviation": 0.2, "sites": 6}, "above_valence_edge_by_site_in_hse06_ev": [1.02, 1.04, 1.03, 1.31, 1.43, 1.15]}, {"from_charge": "−1", "to_charge": "−2", "above_valence_edge_in_hse06_ev": {"mean": 5.86, "standard_deviation": 0.85, "sites": 6}, "below_conduction_edge_in_hse06_ev": {"mean": 1.63, "standard_deviation": 0.83, "sites": 6}, "above_valence_edge_by_site_in_hse06_ev": [6.61, 5.93, 6.29, 5.44, 4.36, 6.54]}, {"from_charge": "−2", "to_charge": "−1", "above_valence_edge_in_hse06_ev": {"mean": 2.54, "standard_deviation": 0.25, "sites": 6}, "below_conduction_edge_in_hse06_ev": {"mean": 4.95, "standard_deviation": 0.24, "sites": 6}, "above_valence_edge_by_site_in_hse06_ev": [2.84, 2.65, 2.2, 2.63, 2.66, 2.26]}], "states_in_hse06": [{"charge": "0", "sites_by_where_its_carriers_lie": {"on or beside the defect": 6}, "sites_where_it_is_the_lowest_of_the_charges_tried_somewhere_in_the_gap": 6, "sites_by_unpaired_electrons": {"0": 6}, "sites_with_a_new_bond_between_anions": {"O–O": 6}, "bonds_of_the_added_Cd": {"O": {"mean_number": 3.2, "mean_length_angstrom": 2.16}}, "formation_energy_in_r2scan_ev": {"mean": 9.46, "standard_deviation": 0.76, "sites": 6}}, {"charge": "−1", "sites_by_where_its_carriers_lie": {"on or beside the defect": 6}, "sites_where_it_is_the_lowest_of_the_charges_tried_somewhere_in_the_gap": 6, "sites_by_unpaired_electrons": {"1": 6}, "sites_by_element_with_most_spin": {"O": 6}, "spin_on_the_added_Cd_where_the_state_has_unpaired_electrons": {"mean": 0.02, "standard_deviation": 0.05, "sites": 6}, "bonds_of_the_added_Cd": {"O": {"mean_number": 3.8, "mean_length_angstrom": 2.15}}, "formation_energy_in_r2scan_ev": {"mean": 11.78, "standard_deviation": 0.41, "sites": 6}}, {"charge": "−2", "sites_where_it_is_the_lowest_of_the_charges_tried_somewhere_in_the_gap": 6, "sites_by_unpaired_electrons": {"0": 6}, "bonds_of_the_added_Cd": {"O": {"mean_number": 4.0, "mean_length_angstrom": 2.14}}, "formation_energy_in_r2scan_ev": {"mean": 14.97, "standard_deviation": 0.32, "sites": 6}}], "film": {"cells": 6, "atoms_in_a_cell": {"O": 72, "Si": 36}, "atoms_of_all_its_cells_by_number_of_bonds_in_r2scan": {"O": {"2": 432}, "Si": {"4": 216}}, "density_in_r2scan_rvv10_g_per_cm3": 2.26, "static_dielectric_constant_in_r2scan": 3.8, "electronic_dielectric_constant_in_r2scan": 2.14, "gap_in_hse06_ev": 7.49, "gap_in_r2scan_ev": 6.37, "cells_found_to_trap_one_hole_stably_with_nothing_added_in_hse06": "2 of 6", "cells_found_to_trap_one_electron_stably_with_nothing_added_in_hse06": "1 of 6"}, "notes_on_the_results": {"warnings": ["HSE06 often shares a hole between two O in silica, as at five of our six sites of Al there, where spin resonance finds it on one."]}, "run_times": ["a batch of r²SCAN relaxations in our DFT code, 89 runs (108 atoms): 15 to 988 s each on 16 vCPUs (AMD EPYC, Intel Xeon).", "a batch of r²SCAN single points in our DFT code, 6 runs (108 atoms): 9 to 12 s each on 16 vCPUs (AMD EPYC).", "a batch of HSE06 relaxations in our DFT code, 44 runs (108 atoms): 71 to 1,947 s each on 16 vCPUs (AMD EPYC).", "a batch of HSE06 single points in our DFT code, 12 runs (108 atoms): 28 to 1,048 s each on 16 vCPUs (AMD EPYC)."]}